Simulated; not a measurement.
{"formula": "ErNiGe3", "space_group": "Cmmm", "property": "plasma frequency and Fermi velocity", "method": {"name": "r²SCAN", "program": "Our DFT code and BoltzTraP2 26.3.1", "known_error": "In our tests on 28 metals, its plasma frequencies missed the measured ones by 13% in the median and were mostly too high, most of all in the magnets Fe and FeSn, at 1.7 and 2.6 times the measured."}, "notes": ["BoltzTraP2 interpolated the bands from 546 irreducible k-points. The sums over the Fermi surface are at 300 K, without spin–orbit coupling. The plasma frequency is Drude's, unscreened. All electrons are taken to have one mean free path λ, which isn't calculated. Correlations that make electrons heavier are left out.", "The remaining notes are on the crystal's structure and ground state.", "Er is calculated as trivalent, with its 4f electrons held in the core, so their moment and levels are left out. Its PAW file is pslibrary's, regenerated with an added f projector that was set by agreement with VASP."], "values": {"plasma_frequency_eV": 4.2, "rms_fermi_velocity_1e5_m_per_s": 7.01, "resistivity_times_mean_free_path_1e-16_ohm_m2": 21.1, "lowest_plasma_frequency_eV": 2.58, "highest_plasma_frequency_eV": 4.9, "resistivity_times_mean_free_path_along_best_axis_1e-16_ohm_m2": 15.6, "resistivity_times_mean_free_path_along_worst_axis_1e-16_ohm_m2": 51.7}, "structure": {"cell": {"a": 4.053, "b": 21.402, "c": 4.043}, "sites": [["Er", "4i", 0, 0.1684, 0], ["Ni", "4j", 0, 0.3892, 0.5], ["Ge", "4i", 0, 0.4426, 0], ["Ge", "4j", 0, 0.0576, 0.5], ["Ge", "4j", 0, 0.2834, 0.5]], "relaxed_in": "r²SCAN", "starting_structure": "a calculated one from the Materials Project"}, "ground_state": {"method": "r²SCAN", "program": "our DFT code", "energy_above_hull_meV_per_atom": 0, "magnetic_order_without_4f_moments": "none"}, "notes_on_the_results": {"notes": ["The plasma frequency is 4.90 eV along a, 4.71 along c and 2.58 along b, with a root mean square of 4.20. On their own k-mesh, these sums have 0.24 states per eV and atom at the Fermi level.", "The resistivity times λ is 15.6 × 10⁻¹⁶ Ω m² along a, 16.9 along c and 51.7 along b, with a harmonic mean of 21.1."]}, "run_times": {"this_property": ["Our DFT code, r²SCAN single point with band energies, 5 runs (10 atoms, 240 k-points): from 9 s (bands at 96 k-points) to 24 s (bands at 320 k-points) on 16 vCPUs (AMD EPYC), summing to 92 s.", "BoltzTraP2, band interpolation and Boltzmann transport, 3 runs (10 atoms, 5 bands): from 4 s (96 irreducible k-points) to 6 s (546 irreducible k-points) on 4 vCPUs (AMD EPYC), summing to 14 s.", "Together these used 25 vCPU-minutes."]}}